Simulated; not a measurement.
{"material": "amorphous Si₅₄Hf₂₅Nb₁₃Ga₈ oxide", "family": "optical oxide films and glasses", "design": {"base": "Si", "second": "Nb", "second_percent": 13, "third": "Ga", "third_percent": 8, "fourth": "Hf", "fourth_percent": 25}, "nominal_atomic_percent": {"Ga": 2.64, "Hf": 8.26, "Nb": 4.3, "O": 66.94, "Si": 17.85}, "method": "One cell of this glass, which learned potentials quenched from the melt and DFT then relaxed. One cell's values scatter about the glass's. Springs kept the hot anions from pairing. So fast a quench leaves more disorder than a real glass has, and the composition may really crystallise or unmix. VASP then calculated the cells in r²SCAN+rVV10 at one k-point, without spin. A cell counts as relaxed if no force is over 0.15 eV/Å. A learned potential proposes how the ions follow a strain or a field, and directions in which it slides are pinned. That can leave one cell's modulus a fifth too high. The moduli are Voigt's averages, an upper bound. Neighbours are counted within 1.32 times the cation's usual distance to its three nearest anions, and their means are over the cations. The mean bond length averages each kind of bond's median. The formation energy is from the elements' crystals and molecules, whose runs had their own cutoff and k-meshes, with no correction. The electrons' responses are plain r²SCAN's. The spectrum is of independent electrons on a finer mesh, with the empty bands raised by HSE06's shift. Tauc's line is fitted where α is 30,000 to 200,000 per cm, and no gap is given where it ends well below the cells' lowest transitions. The index is at 633 nm, from ε∞ in a finite field, with that spectrum's dispersion.", "check_against_measurements": {"summary": "Against measurements on dense films and bulk glasses of oxides and oxynitrides, this method's mean error, and its root-mean-square error in a change, were: density 1% low and 5% (45 cases); Young's modulus 18% low and 21% (29 cases); index 1% high and 3% (34 cases); dielectric constant κ 3% low and 37% (76 cases); Tauc gap 13% low and 23% (31 cases, and 1 with no value). Over amorphous materials of all sorts, they were 1% high and 2% for 50 bond lengths, and 1% high and 13% for 53 coordination numbers. No formation energy or thermal conductivity was compared.", "properties": {"density": {"bar": "met", "least_change_taken_as_resolved": "12%"}, "Young's modulus": {"bar": "missed, with an error in a change of 21% (23% among films), against a bar of 11% and 64% for predicting no change", "least_change_taken_as_resolved": "26%"}, "refractive index": {"bar": "missed, with an error in a change of 4.1% among films, against a bar of 3.5% and 19% for predicting no change", "least_change_taken_as_resolved": "7%"}, "dielectric constant κ": {"bar": "missed, with an error in a change of 37% (45% among films), against a bar of 15% and 90% for predicting no change", "least_change_taken_as_resolved": "57%"}, "Tauc gap": {"bar": "missed, with an error in a change of 23%, against a bar of 9% and 39% for predicting no change", "least_change_taken_as_resolved": "26%"}, "mean bond length": {"bar": "missed, with an error in a change of 2.7% among films, against a bar of 2% and 22% for predicting no change", "least_change_taken_as_resolved": "4%"}, "mean coordination number": {"bar": "missed, with an error in a change of 13% (15% among films), against a bar of 10% and 69% for predicting no change", "least_change_taken_as_resolved": "17%"}}}, "atoms_in_the_cell": {"Ga": 3, "Hf": 8, "Nb": 5, "O": 67, "Si": 17}, "density_g_per_cm3": 3.855, "youngs_modulus_gpa": 51.539, "mean_coordination": 4.515, "mean_bond_length_angstrom": 1.805, "formation_energy_ev_per_atom": -3.001, "bulk_modulus_gpa": 29.6, "shear_modulus_gpa": 21.3, "failures": [], "structure_from_the_learned_potential": {"cubic_cell_side_angstrom": 11.692, "positions_angstrom": {"Ga": [[5.768, 1.854, 0.62], [5.224, 3.864, 5.949], [2.533, 8.015, 2.385]], "Hf": [[0.916, 10.46, 5.418], [4.581, 5.657, 3.029], [1.209, 6.02, 4.48], [4.189, 1.17, 3.46], [2.894, 11.13, 7.995], [1.61, 1.435, 11.039], [7.236, 3.054, 3.391], [6.407, 9.989, 7.604]], "Nb": [[4.501, 9.609, 4.388], [9.479, 4.691, 5.94], [7.586, 0.566, 10.364], [10.399, 2.394, 8.82], [0.275, 8.05, 7.327]], "O": [[2.471, 9.514, 1.413], [7.612, 7.613, 11.663], [8.327, 6.025, 6.661], [7.31, 10.751, 9.39], [11.385, 9.022, 5.753], [4.155, 2.266, 0.012], [2.493, 0.364, 9.605], [3.956, 3.201, 9.04], [1.077, 7.519, 3.285], [5.796, 4.536, 4.332], [4.519, 1.191, 7.463], [2.727, 2.313, 4.025], [1.9, 3.127, 0.357], [7.618, 4.217, 1.896], [11.352, 1.316, 7.562], [7.814, 10.722, 2.172], [9.939, 3.425, 7.183], [1.117, 11.68, 0.544], [8.336, 1.587, 2.583], [3.27, 6.589, 1.469], [7.549, 5.063, 11.048], [1.015, 4.33, 3.44], [5.343, 10.863, 2.988], [3.838, 4.87, 11.289], [5.563, 9.193, 5.773], [1.206, 6.816, 6.422], [7.947, 6.825, 9.123], [8.785, 0.279, 0.141], [0.452, 5.328, 10.9], [7.371, 2.528, 11.636], [1.725, 2.796, 7.795], [6.129, 0.03, 0.406], [1.445, 9.76, 7.476], [0.607, 2.69, 5.44], [6.028, 6.617, 1.965], [2.517, 7.011, 10.677], [0.304, 1.827, 2.972], [9.81, 6.395, 10.905], [3.167, 5.883, 4.339], [0.652, 7.333, 9.076], [1.835, 0.461, 6.455], [10.309, 4.178, 9.488], [6.046, 1.538, 9.609], [10.141, 7.568, 7.689], [4.227, 8.097, 3.367], [6.691, 11.668, 6.577], [4.374, 11.67, 5.177], [7.735, 8.596, 7.297], [3.603, 4.298, 6.654], [10.301, 11.595, 2.266], [3.967, 4.039, 2.026], [11.19, 0.087, 4.861], [8.557, 3.658, 4.726], [9.762, 4.007, 0.284], [5.924, 9.17, 1.115], [2.714, 9.717, 4.894], [10.903, 5.492, 5.197], [5.643, 2.086, 5.102], [0.987, 10.943, 3.11], [3.145, 0.307, 2.08], [8.846, 1.462, 9.264], [5.683, 2.011, 2.453], [11.603, 1.905, 10.183], [6.119, 3.253, 7.473], [5.056, 7.257, 11.286], [2.14, 5.138, 8.82], [4.534, 10.099, 8.2]], "Si": [[8.212, 6.504, 10.669], [1.416, 6.162, 9.863], [3.698, 6.45, 11.592], [2.873, 3.932, 8.044], [6.176, 7.621, 0.729], [10.566, 4.963, 10.883], [0.96, 1.829, 6.741], [1.945, 10.976, 1.733], [8.111, 3.938, 0.384], [5.418, 0.816, 6.114], [8.551, 7.282, 7.691], [5.228, 2.366, 8.494], [11.429, 0.354, 3.299], [6.288, 10.614, 1.651], [3.422, 3.625, 0.558], [1.189, 2.834, 3.91], [8.811, 0.26, 1.798]]}}, "structure_relaxed_by_dft": {"cubic_cell_side_angstrom": 11.629, "positions_angstrom": {"Ga": [[5.668, 1.877, 0.545], [5.174, 3.895, 5.923], [2.536, 7.957, 2.406]], "Hf": [[0.924, 10.39, 5.398], [4.587, 5.672, 3.026], [1.153, 5.969, 4.422], [4.143, 1.158, 3.405], [2.915, 11.078, 7.942], [1.739, 1.396, 11.074], [7.178, 2.98, 3.434], [6.441, 9.958, 7.531]], "Nb": [[4.512, 9.544, 4.342], [9.436, 4.644, 5.906], [7.573, 0.626, 10.304], [10.465, 2.419, 8.825], [0.274, 7.959, 7.268]], "O": [[2.549, 9.471, 1.452], [7.605, 7.645, 11.583], [8.187, 5.911, 6.606], [7.314, 10.769, 9.291], [11.317, 8.949, 5.719], [3.996, 2.246, 11.622], [2.575, 0.356, 9.572], [3.846, 3.165, 8.986], [1.04, 7.511, 3.27], [5.786, 4.551, 4.314], [4.49, 1.184, 7.412], [2.668, 2.285, 3.955], [1.791, 3.106, 0.507], [7.612, 4.18, 1.982], [11.246, 1.275, 7.494], [7.694, 10.598, 2.113], [10.088, 3.542, 7.203], [1.059, 11.527, 0.495], [8.257, 1.504, 2.615], [3.282, 6.568, 1.439], [7.542, 5.062, 11.083], [0.975, 4.304, 3.334], [5.228, 10.812, 2.9], [3.697, 4.827, 11.198], [5.623, 9.185, 5.698], [1.213, 6.714, 6.382], [7.981, 6.716, 9.097], [8.731, 0.265, 0.146], [0.524, 5.368, 10.964], [7.334, 2.532, 11.613], [1.604, 2.839, 7.719], [6.049, 0.048, 0.345], [1.467, 9.694, 7.412], [0.552, 2.669, 5.351], [6.055, 6.604, 1.953], [2.545, 7.058, 10.576], [0.233, 1.785, 2.904], [9.808, 6.376, 10.959], [3.115, 5.828, 4.291], [0.588, 7.334, 9.062], [1.838, 0.48, 6.409], [10.369, 4.193, 9.523], [5.978, 1.596, 9.614], [10.101, 7.358, 7.54], [4.254, 7.983, 3.38], [6.703, 0.028, 6.521], [4.371, 11.604, 5.129], [7.724, 8.512, 7.292], [3.534, 4.297, 6.612], [10.198, 11.416, 2.288], [3.982, 4.048, 2.01], [11.123, 0.072, 4.854], [8.498, 3.493, 4.81], [9.753, 3.973, 0.368], [5.776, 9.117, 1.019], [2.724, 9.659, 4.833], [10.781, 5.484, 5.054], [5.608, 2.103, 5.048], [0.985, 10.87, 3.096], [3.077, 0.384, 1.966], [8.855, 1.56, 9.273], [5.622, 2.007, 2.396], [0.073, 1.89, 10.121], [6.048, 3.264, 7.449], [5.096, 7.106, 11.175], [2.074, 5.144, 8.784], [4.566, 10.054, 8.102]], "Si": [[8.224, 6.481, 10.658], [1.399, 6.188, 9.838], [3.683, 6.414, 11.494], [2.784, 3.936, 7.995], [6.162, 7.58, 0.692], [10.582, 4.951, 10.938], [0.903, 1.819, 6.664], [1.922, 10.905, 1.707], [8.1, 3.921, 0.467], [5.405, 0.829, 6.064], [8.498, 7.156, 7.631], [5.154, 2.371, 8.462], [11.33, 0.311, 3.282], [6.175, 10.551, 1.562], [3.31, 3.632, 0.601], [1.131, 2.807, 3.818], [8.724, 0.193, 1.801]]}}, "run_times": ["melt and quench on the learned potential PET-MAD-S 1.6 (with VASP's single points, to correct its pressure), 6 runs (97 to 103 atoms): 6,272 to 8,797 s each on 4 vCPUs (AMD EPYC).", "r²SCAN+rVV10 relaxation in VASP, 6 runs (97 to 103 atoms): 492 to 1,866 s each on 16 vCPUs (AMD EPYC).", "r²SCAN response to a field in VASP, 4 runs (97 to 103 atoms): 1,093 to 3,290 s each on 16 vCPUs (AMD EPYC, Intel Xeon).", "r²SCAN+rVV10 force constants in VASP, 4 runs (97 to 103 atoms): 1,293 to 1,728 s each on 16 vCPUs (AMD EPYC).", "r²SCAN+rVV10 elastic constants in VASP, 6 runs (97 to 103 atoms): 1,619 to 4,148 s each on 16 vCPUs (AMD EPYC).", "HSE06 levels in VASP, 4 runs (97 to 103 atoms): 174 to 272 s each on 16 vCPUs (AMD EPYC, Intel Xeon).", "r²SCAN optical spectrum in VASP, 4 runs (97 to 103 atoms): 524 to 969 s each on 16 vCPUs (AMD EPYC).", "r²SCAN response to a field in VASP (again, by damped steps, as the Born charges had missed their sum rule), 2 runs (97 to 99 atoms): 1,664 to 2,265 s each on 16 vCPUs (AMD EPYC, Intel Xeon)."]}